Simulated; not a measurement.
{"formula": "RbSmP4O12", "space_group": "C2/c", "property": "refractive index and optical absorption", "method": {"name": "r²SCAN by independent particles, moved to HSE06's gap, without excitons, local fields, phonons or spin–orbit coupling", "program": "our DFT code"}, "notes": ["The 4f electrons of Sm are held in the core, so every transition from or to them is missing, and the real crystal can absorb light below these onsets.", "The onsets share the error of HSE06's gap. In our tests on 19 crystals other than halides to which it gave over 6 eV, HSE06 missed the measured gap, mostly an edge of absorption, by 0.65 eV on average, and was usually too narrow.", "The remaining notes are on the crystal's structure and ground state.", "Sm is calculated as trivalent, with its 4f electrons held in the core, so their moment and levels are left out. Its PAW file is pslibrary's, regenerated with an added f projector that was set by agreement with VASP.", "Sm's empty 4f level may really lie below the conduction band, and narrow the gap.", "The gap in r²SCAN is usually too narrow, unless a real 4f level lies inside it."], "values": {"refractive_index_at_long_wavelengths": 1.6, "electronic_permittivity": 2.58, "refractive_index_at_589_nm": 1.62, "refractive_index_at_589_nm_by_polarisation": {"at 11° from a": 1.61, "along b": 1.61, "at 32° from c": 1.63}, "birefringence_at_long_wavelengths": 0.026, "birefringence_at_589_nm": 0.027, "abbe_number": 79, "onset_of_direct_absorption_at_1_per_μm_eV": 8.06, "onset_above_band_gap_eV": 0.63, "onset_of_direct_absorption_at_10_per_μm_eV": 8.78, "direct_absorption_at_589_nm_per_μm": 0, "efficiency_of_an_ideal_solar_cell_0.5_μm_thick_by_direct_absorption_percent": 0.0}, "structure": {"cell": {"a": 7.867, "b": 12.746, "c": 10.599, "beta": 111.23}, "sites": [["Rb", "4e", 0, 0.1869, 0.25], ["Sm", "4e", 0, 0.8784, 0.25], ["P", "8f", 0.0391, 0.3337, 0.9909], ["P", "8f", 0.2181, 0.4766, 0.4407], ["O", "8f", 0.0608, 0.2517, 0.6087], ["O", "8f", 0.0668, 0.4322, 0.908], ["O", "8f", 0.1009, 0.3741, 0.4405], ["O", "8f", 0.1454, 0.0072, 0.4203], ["O", "8f", 0.2081, 0.3045, 0.1057], ["O", "8f", 0.2236, 0.0337, 0.6767]], "relaxed_in": "r²SCAN", "starting_structure": "a measured one from the Crystallography Open Database"}, "ground_state": {"method": "r²SCAN", "program": "our DFT code", "energy_above_hull_meV_per_atom": 0, "magnetic_order_without_4f_moments": "none"}, "notes_on_the_results": {"notes": ["Every transition is moved up by 1.17 eV, which makes the least direct gap 7.43 eV, as in HSE06. That is also its band gap.", "The transition across r²SCAN's least direct gap, at Γ, is forbidden or nearly so: its Kane energy 2|p|²/m is under 0.01 eV. The first transition at that point whose mean Kane energy is 1 eV or more lies 1.18 eV higher.", "Direct absorption that is under 1 per μm, but can still matter in a thick piece, begins at the least direct gap of 7.43 eV.", "Some polarisation reaches 1 per μm at 8.03 eV, and at 8.39 eV all of them do, a spread of 0.35 eV. The first polarisation lies along b and the last perpendicular to the bc plane, 90° apart. In between, the strongest absorption falls back to 1.6 per μm, at 8.37 eV.", "Up to 14 eV, the mean ε₂, smoothed, has a peak of 3.1 at 11.3 eV."], "on_the_method": {"known_error": "We have no test with 4f electrons held in the core, and in our tests on 54 other crystals with direct gaps over 1.2 eV, it missed the refractive index measured below the gap by 3% on average."}}, "run_times": {"this_property": ["Our DFT code, HSE06 single point with band energies (36 atoms, 12 k-points, bands at 5 k-points): 4.3 min on 16 vCPUs (AMD EPYC).", "Our DFT code, r²SCAN single point with independent-particle optics, 2 runs (36 atoms, 45 k-points): 20 s (1 k-point for the optics, 83 empty bands) and 4.8 min (124 empty bands) on 16 vCPUs (AMD EPYC).", "Together these used 2.5 vCPU-hours."]}}